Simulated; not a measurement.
{"material": "rutile TiO₂ with 2 In for Ti and 1 Mo for Ti in 8 formula units, in the lowest arrangement found, stress-free", "wanted": "its permittivity, soft modes and gap, as a capacitor's dielectric", "series": ["rutile TiO₂ with 2 In for Ti in 8 formula units, made neutral, in the lowest arrangement found, stress-free: what makes it neutral changes", "rutile TiO₂ with 2 M for Ti and 1 Mo for Ti in 8 formula units, in the lowest arrangement found, stress-free: M changes", "rutile TiO₂ with n times 2 In for Ti and 1 Mo for Ti, in the lowest arrangement found, stress-free: the share changes", "rutile TiO₂ with 2 In for Ti and 1 M for Ti in 8 formula units, in the lowest arrangement found, stress-free: M changes"], "method": "Plane-wave PAW DFT in VASP 6.6.1 (a patched build, r10 and r13), at 0 K and without spin, in a neutral periodic cell, Ti₅In₂MoO₁₆. It has a cutoff of 600 eV, mostly the GW potentials, a correction for Pulay stress, and 16 k-points, moved a quarter of a step off Γ. The learned potential PET-MAD relaxed all 12 distinct arrangements of the added and missing atoms. It then searched for distortions from 202 shaken starts, and PBEsol relaxed its lowest 2 minima and went on from the lowest. The arrangements had two searches, of which the second and longer favoured symmetric ones, and replaced the first only if PBEsol put it 3 meV per formula unit lower. As the cell repeats, its added Mo and In atoms form endless rows of sites under 4.7 Å apart. Each functional relaxed the atoms and the lattice itself, and went on downhill wherever a vibration at Γ was unstable, alone or with a strain, whose stiffness was taken from the learned potential. So only distortions with this cell's period were tried. Force constants are by central differences: along all 69 directions in PBEsol, and along the soft and polar ones (10 in r²SCAN+rVV10 and 10 in the LDA) in the others, with PBEsol's between the rest. Optical permittivities and Born charges are by perturbation theory, which VASP doesn't have for meta-GGAs. So each permittivity that is labelled r²SCAN+rVV10 has that functional's structure and forces, but PBEsol's optical part and Born charges on that structure. For fields of 1 MV/cm, the atoms are relaxed at fixed strain under the field's forces on their zero-field Born charges, with the symmetry that the field leaves. Gaps are on a finer mesh through Γ. A hybrid's is for the r²SCAN+rVV10 structure, as PBEsol's gap there plus the hybrid's change from it on a coarse mesh. The dielectric-dependent hybrid is PBE0 with its share of exact exchange set to 1 over PBEsol's mean optical permittivity there.", "definitions": "Permittivities are relative and at fixed strain, for one domain with classical ions at 0 K, and have no part from moving walls, hopping defects or carriers. a, b and c are the conventional axes of the ideal rutile structure, as this cell deforms them. Where it shears them, values along a, b and c are along the three perpendicular directions that lie nearest to them. A mean is a third of the trace. A numerical range is for every force constant being 0.1 eV/Å² stiffer or softer, and a permittivity is given as over a value where a direction that carries a dipole is too flat to resolve. The permittivity between two fields is the change in electric displacement over the change in field, each applied to the relaxed cell. An axis's soft mode is the lowest transverse vibration that gives at least a tenth of the ions' permittivity along it, or else the one that gives most. Where several give about a tenth, a slight change in the forces can change which that is. A negative frequency is an imaginary one. A polar distortion is one that allows a polarisation which the ions on their ideal sites wouldn't, and may be only a dopant's off-centring. Shifts are from the nearest ideal sites, less the anions' mean shift. Their polarisation has no part from the electrons, and includes that of the atoms that move around a dopant or vacancy, which isn't ferroelectricity. Space groups hold within 0.012 Å, and coordinations are Hoppe's effective ones. A cell's framework is the bonds of the cations on Ti's sites, up to 1.3 times each one's mean length. The cell counts as its phase while it keeps most of the ideal framework's bonds, gains few others, and keeps roughly its shape, so it may be tilted, distorted, or rebuilt around a dopant.", "known_errors": ["Against measurements, where the first method is judged by marks that were set beforehand. In these checks alone, a cell with any polar distortion counts as having a 1/ε of 0, since none of the measured crystals is ferroelectric.", "1/ε of rutile, anatase, SnO₂ and GeO₂ at room temperature, in r²SCAN+rVV10, PBEsol and the LDA: 7 values are off by a mean 27%, 31% and 21%, or with signs −23%, −31% and −19% (mark 20%). That misses.", "1/ε of rutile, titanates and BaZrO₃ under 50 K, in r²SCAN+rVV10, PBEsol and the LDA: 6 values are off by a mean 32%, 49% and 31%, or with signs −27%, −49% and −2.7% (mark 20%). That misses.", "1/ε between undoped oxides or their axes, in r²SCAN+rVV10, PBEsol and the LDA: 20 changes are off by 23%, 24% and 26% of their mean size (mark 50%); the sign is right in 20, 20 and 20 of 20 (mark 80%). That passes. Scored again afterwards, with each polar cell's own permittivity: 20 changes are off by 24%, 26% and 26% of their mean size; the sign is right in 20, 19 and 20 of 20.", "1/ε with doping or alloying, in rutile, perovskites and MgO, where Al in rutile has only a sign, in r²SCAN+rVV10, PBEsol and the LDA: 7 changes are off by 132%, 122% and 136% of their mean size (mark 50%); the sign is right in 8, 5 and 7 of 10 (mark 80%). That misses. Scored again afterwards, with each polar cell's own permittivity: 7 changes are off by 62%, 72% and 63% of their mean size; the sign is right in 8, 6 and 7 of 10.", "SrTiO₃'s permittivity between ±1 MV/cm at room temperature, from a fit that is probably extrapolated, and which of two directions in rutile a field lowers more, in r²SCAN+rVV10, PBEsol and the LDA: 1 value is off by 39%, 54% and 17%, or with signs 39%, 54% and 17% (mark 30%); the sign is right in 1, 1 and 1 of 1 (mark 100%). That misses.", "Undoped oxides' soft modes at room temperature, in r²SCAN+rVV10, PBEsol and the LDA: 11 values are off by a mean 17%, 27% and 15%, or with signs −14%, −27% and −9% (mark 15%). That misses.", "Undoped oxides' lattice constants at room temperature, in r²SCAN+rVV10, PBEsol and the LDA: 12 values are off by a mean 0.2%, 0.3% and 1.2%, or with signs −0.2%, −0.3% and −1.2% (mark 0.5%). That passes.", "Undoped oxides' optical permittivity, which for the first method is PBEsol's on its structure, in r²SCAN+rVV10, PBEsol and the LDA: 7 values are off by a mean 15%, 16% and 15%, or with signs 15%, 16% and 15% (mark 10%). That misses.", "Undoped oxides' gaps, mostly optical ones, in HSE06, the dielectric-dependent hybrid, r²SCAN+rVV10, PBEsol and the LDA: 18 values are off by a mean 8%, 6%, 29%, 42% and 40%, or with signs −2.6%, 3.0%, −29%, −42% and −40% (mark 10%); 11 changes are off by 38%, 20%, 38%, 48% and 43% of their mean size (mark 50%); the sign is right in 10, 11, 10, 9 and 10 of 11 (mark 80%). That passes.", "Undoped rutile TiO₂ is much too soft here. Its permittivity in r²SCAN+rVV10 is about 270 along a and 440 along c, against a measured 90 and 167 at room temperature, and 115 and 251 at 4 K (Samara and Peercy). So it probably turns polar too readily with strain or dopants. In PBEsol even the stress-free crystal distorts, by its vibration at (½, ½, ¼), which the real one doesn't.", "A ferroelectric cell's permittivity is that of one frozen domain. So a dopant or strain that makes it more polar can lower it here, and yet raise it at room temperature, by bringing the Curie point nearer. No such permittivity has a check against measurements.", "A finer k-mesh moved a soft mode's force constant by up to 0.1 eV/Å² in rutile, anatase and SrTiO₃, which is about 3% of a permittivity of 100, and 30% of one of 1,000. Equivalent axes can differ by as much. Four cases were repeated whole on finer meshes, which moved their gaps by under 1%.", "In the first 63 repeats in Quantum ESPRESSO, with other potentials, PBEsol's 1/ε differed by a median 3%. Soft crystals differed more: KTaO₃'s permittivity was about 330 here and 2,500 there, and BaO's 109 and 75.", "A doped cell is one arrangement, and not an average over them. So the arrangement, and the cell's shape, can decide the sign of a change, and of a trend with the share.", "The learned potential slightly favours polar forms. Of the first 135 cells that were searched again from another seed, two ended lower, by 1 and 4 meV per formula unit. "], "doubts": ["Some of these results are doubtful; see the notes after them."], "static_permittivity_along_a_b_c": {"r²SCAN+rVV10": [60.1, 60.1, 46.4], "PBEsol": [78.8, 78.8, 55.7], "LDA": [61.1, 61.1, 56.7]}, "mean_static_permittivity": {"r²SCAN+rVV10": 55.5, "PBEsol": 71.1, "LDA": 59.6}, "principal_static_permittivities": {"r²SCAN+rVV10": [18.1, 46.4, 102], "PBEsol": [19.4, 55.7, 138], "LDA": [20.2, 56.7, 102]}, "optical_permittivity_along_a_b_c": {"PBEsol on the r²SCAN+rVV10 structure": [5.86, 5.86, 6.56], "PBEsol": [5.83, 5.83, 6.54], "LDA": [6.0, 6.0, 6.74]}, "along b (the most polarisable axis in PBEsol)": {"static_permittivity's_numerical_range": {"r²SCAN+rVV10": [57.7, 62.9], "PBEsol": [73.8, 84.7], "LDA": [58.6, 63.9]}, "permittivity_between_fields_of_±1_MV_per_cm": {"r²SCAN+rVV10": 57.1, "PBEsol": 68.8, "LDA": 57.9}, "polarisation_gained_in_each_field_uC_per_cm2": {"r²SCAN+rVV10": [4.96, 4.98], "PBEsol": [5.99, 6.01], "LDA": [5.05, 5.03]}, "energy_stored_in_each_field_J_per_cm3": {"r²SCAN+rVV10": [2.4, 2.4], "PBEsol": [2.78, 2.81], "LDA": [2.44, 2.44]}}, "soft_mode_along_a_b_c_per_cm": {"r²SCAN+rVV10": [84, 84, 78], "PBEsol": [73, 73, 68], "LDA": [83, 83, 72]}, "its_share_of_the_ions'_permittivity": {"r²SCAN+rVV10": [0.38, 0.38, 0.25], "PBEsol": [0.51, 0.51, 0.34], "LDA": [0.36, 0.36, 0.31]}, "the_cell's_lowest_and_highest_optical_vibration_per_cm": {"PBEsol": [68, 865]}, "gap_eV": {"r²SCAN+rVV10": 2.42, "PBEsol": 2.1, "LDA": 1.99, "HSE06": 3.51, "dielectric-dependent hybrid": 3.51}, "dielectric-dependent_hybrid's_share_of_exact_exchange": 0.164, "space_group": {"r²SCAN+rVV10": "Imm2, with a polar distortion", "PBEsol": "Imm2, with a polar distortion", "LDA": "Imm2, with a polar distortion"}, "a_b_c_A": {"r²SCAN+rVV10": [4.704, 4.704, 3.065], "PBEsol": [4.721, 4.721, 3.054], "LDA": [4.67, 4.67, 3.022]}, "angles_deg": {"r²SCAN+rVV10": [90.0, 90.0, 87.1], "PBEsol": [90.0, 90.0, 87.0], "LDA": [90.0, 90.0, 87.7]}, "volume_per_formula_unit_A3": {"r²SCAN+rVV10": 33.87, "PBEsol": 33.99, "LDA": 32.92}, "mean_polar_shift_of_Ti_along_a_b_c_A": {"r²SCAN+rVV10": [0.049, 0.049, 0.0], "PBEsol": [0.052, 0.052, 0.0], "LDA": [0.047, 0.047, 0.0]}, "polarisation_of_the_ions'_shifts_by_formal_charges_uC_per_cm2": {"r²SCAN+rVV10": 16.8, "PBEsol": 16.8, "LDA": 16.3}, "what_explains_them_in_r²SCAN+rVV10": {"by_element": {"Ti": {"mean_bond_A": 1.926, "shortest_bond_A": 1.81, "coordination": 5.2, "largest_shift_A": 0.32, "mean_PBEsol_born_charge_along_a_b_c_e": [5.37, 5.37, 6.41]}, "Mo": {"mean_bond_A": 1.825, "shortest_bond_A": 1.761, "coordination": 4.2, "largest_shift_A": 0.33, "mean_PBEsol_born_charge_along_a_b_c_e": [5.79, 5.79, 6.46]}, "In": {"mean_bond_A": 2.134, "shortest_bond_A": 2.114, "coordination": 6.0, "largest_shift_A": 0.12, "mean_PBEsol_born_charge_along_a_b_c_e": [4.08, 4.08, 4.0]}, "O": {"largest_shift_A": 0.2, "mean_PBEsol_born_charge_along_a_b_c_e": [-2.55, -2.55, -2.91]}}, "framework's_bonds": {"ideal": 48, "lost": 0, "new": 0}, "valence_edge": {"over_the_mean_potential_at_the_oxygen_cores_eV": 122.72, "elements'_shares": {"O": 0.98}}, "conduction_edge": {"over_the_mean_potential_at_the_oxygen_cores_eV": 125.14, "elements'_shares": {"Mo": 0.42, "Ti": 0.4, "O": 0.18}}}, "changes": {"from": "rutile TiO₂, stress-free", "1000 over the mean static permittivity": {"r²SCAN+rVV10": 14.9, "PBEsol": 12.0, "LDA": 12.7, "methods_agree_on_the_sign": "yes"}, "the permittivity between fields of ±1 MV/cm along the most polarisable axis": {"r²SCAN+rVV10": -246.9, "PBEsol": -346.2, "LDA": -214.1, "methods_agree_on_the_sign": "yes"}, "the gap, in eV": {"r²SCAN+rVV10": 0.21, "PBEsol": 0.23, "LDA": 0.15, "HSE06": 0.11, "dielectric-dependent hybrid": 0.51, "methods_agree_on_the_sign": "yes"}}, "r²SCAN+rVV10_structure": {"cell_A": [[4.82, 4.82, 0.0], [4.585, -4.585, 0.0], [-4.703, -0.117, -6.13]], "fractional_positions": {"Ti": "0.3828 0.8750 0.7500; 0.1123 0.6419 0.2838; 0.2969 0.2533 0.5066; 0.5785 0.1081 0.2162; 0.5403 0.4967 0.9934", "Mo": "0.9209 0.3750 0.7500", "In": "0.9894 0.0061 0.0121; 0.7273 0.7439 0.4879", "O": "0.3861 0.1835 0.7500; 0.3861 0.5665 0.7500; 0.0591 0.7564 0.5127; 0.4250 0.7526 0.5053; 0.1392 0.3441 0.2810; 0.1392 0.9369 0.2810; 0.1882 0.4918 0.9835; 0.8575 0.0932 0.7500; 0.8575 0.6568 0.7500; 0.5577 0.2445 0.4889; 0.9547 0.2582 0.5165; 0.6082 0.4059 0.2190; 0.2963 0.9936 0.9873; 0.6697 0.9974 0.9947; 0.6082 0.8131 0.2190; 0.8188 0.5055 0.0111"}}, "notes_on_the_results": {"doubts": ["In r²SCAN+rVV10, PBEsol and the LDA the cell is polar, so its permittivity may be a frozen ferroelectric's, and far from that at room temperature."]}, "run_times": ["a search with the learned potential PET-MAD, 3 runs (24 atoms): 97 to 181 s each on 16 vCPUs (AMD EPYC, Intel Xeon).", "a search with the learned potential PET-MAD, 3 runs (24 atoms): 140 to 222 s each on 32 vCPUs (AMD EPYC).", "PBEsol relaxation in VASP, 14 runs (24 atoms): 77 to 484 s each on 16 vCPUs (AMD EPYC, Intel Xeon).", "PBEsol forces on displaced atoms in VASP, 22 runs (24 atoms): 782 to 1,789 s each on 16 vCPUs (AMD EPYC, Intel Xeon).", "r²SCAN+rVV10 relaxation in VASP, 9 runs (24 atoms): 449 to 1,959 s each on 16 vCPUs (AMD EPYC, Intel Xeon).", "PBEsol permittivity and Born charges by perturbation theory in VASP, 5 runs (24 atoms): 700 to 1,933 s each on 16 vCPUs (AMD EPYC, Intel Xeon).", "r²SCAN+rVV10 forces on displaced atoms in VASP, 15 runs (24 atoms): 750 to 1,856 s each on 16 vCPUs (AMD EPYC, Intel Xeon).", "LDA relaxation in VASP, 6 runs (24 atoms): 71 to 1,155 s each on 16 vCPUs (AMD EPYC, Intel Xeon).", "LDA forces on displaced atoms in VASP, 8 runs (24 atoms): 86 to 835 s each on 16 vCPUs (AMD EPYC, Intel Xeon).", "r²SCAN+rVV10 relaxation under constant forces in VASP, 2 runs (24 atoms): 1,549 to 1,553 s each on 16 vCPUs (AMD EPYC).", "r²SCAN+rVV10 levels on a fine mesh in VASP (24 atoms): 670 s on 16 vCPUs (AMD EPYC).", "PBEsol relaxation under constant forces in VASP, 2 runs (24 atoms): 480 to 532 s each on 16 vCPUs (AMD EPYC).", "PBEsol levels on a fine mesh in VASP, 5 runs (24 atoms): 315 to 469 s each on 16 vCPUs (AMD EPYC, Intel Xeon).", "LDA permittivity and Born charges by perturbation theory in VASP (24 atoms): 1,814 s on 16 vCPUs (Intel Xeon).", "LDA relaxation under constant forces in VASP, 2 runs (24 atoms): 291 to 387 s each on 16 vCPUs (AMD EPYC, Intel Xeon).", "LDA levels on a fine mesh in VASP (24 atoms): 381 s on 16 vCPUs (AMD EPYC).", "HSE06 single point in VASP, 4 runs (24 atoms): 665 to 1,012 s each on 32 vCPUs (AMD EPYC, Intel Xeon).", "dielectric-dependent hybrid single point in VASP (24 atoms): 904 s on 32 vCPUs (AMD EPYC)."]}